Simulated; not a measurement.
{"material": "PbHf₀.₅Sn₀.₅O₃/Sr₀.₅Pb₀.₅ZrO₃ on PbHf₀.₅Sn₀.₅O₃(001)", "family": "junctions of perovskite oxides", "design": {"substrate": "PbHf0.5Sn0.5O3", "face": "001", "first": "PbHf0.5Sn0.5O3", "second": "Sr0.5Pb0.5ZrO3"}, "junction": "PbHf₀.₅Sn₀.₅O₃/Sr₀.₅Pb₀.₅ZrO₃ on PbHf₀.₅Sn₀.₅O₃(001)", "structure": "perovskite", "substrate": "PbHf₀.₅Sn₀.₅O₃", "face": "(001)", "method": {"program": "dft", "version": "0.2.0 for most permittivities and relaxations of superlattices", "settings": "PAW at 520 eV. Each layer is relaxed in r²SCAN as a strained bulk crystal. Its band edges are those of a dielectric-dependent hybrid, which is PBE0 with its share of exact exchange set once to the inverse of the layer's electronic permittivity in r²SCAN. r²SCAN adds the shifts from a finer k-mesh and from spin–orbit coupling. The potentials at the atoms of an r²SCAN superlattice line up the two layers, whose middles are held while the interfaces relax, and the barriers are the mean of its two interfaces'."}, "check_against_measurements": {"summary": "The barrier for holes was compared with five measured junctions (Schafranek et al., 2011; Treske et al., 2015; Baniecki et al., 2017; Kim et al., 2019; Hoffmann et al., 2026), which are too few for a verdict. Two of the five are photoemission values that their authors think 0.3 and 0.4 eV too small, and two more junctions were left out since laboratories disagree. Its mean error was 0.58 eV in a value, more than the measured values' mean size of 0.34 eV, and 0.43 eV in a change between two junctions, which beats predicting no change (0.73 eV) only through one of the five. Two barriers calculated as 1.1 eV were measured as 0.16 and 0.30 eV, and one calculated as −0.54 eV as 0.15 eV. HSE06, which hadn't been chosen beforehand, did better on the same five, with 0.37 eV in a value and 0.16 eV in a change. The barrier for electrons did worse than predicting no change, with a mean error of 1.2 eV on six junctions, whose values were derived from valence offsets and gaps, or from tunnelling fits that their authors call underestimates (Kim et al., 2017 and 2019; Cho et al., 2021). Alloys and the gaps are unchecked.", "properties": {"barrier for holes": {"bar": "missed, with too few cases, an error in a change of 0.43 eV, against a bar of 0.35 and 0.73 for predicting no change, and an error in a value of 0.58 eV, against a bar of 0.17", "least_change_taken_as_resolved": "0.75 eV"}}, "failed": {"barrier for electrons": "an error in a change of 0.83 eV, against a bar of 0.13 and 0.27 for predicting no change"}}, "warnings": "An alloy is one small ordered cell, the interfaces are undoped, and the atoms don't vibrate. Whether a layer could be grown, or would relax its strain, separate or take another structure, is untested. Each bulk layer keeps a centre of inversion, so a ferroelectric is calculated unpolarised. The superlattice's free planes can polarise. In five junctions with a titanate, barring their moves in the plane changed the r²SCAN line-up by up to 0.05 eV. Relaxed in the DFT code's r²SCAN, eleven alloys' lattice constants lay from 0.1% below to 0.8% above the interpolated ones, so an alloy's strains can be out by that much. Two B cations in equal amounts are in rock-salt order, whose gap may be far from a random alloy's. The layers share an AO plane at one interface and a BO₂ plane at the other, and the barriers are the mean of the two. Those planes leave no charge even where the cations' valences differ, so any electron gas is left out.", "definitions": "The barrier for electrons is the second layer's conduction edge less the first's, and that for holes is the first's valence edge less the second's. Of the four methods, the last is the result, and the only one that the check against measurements speaks of. The substrate only sets the lattice in the plane. Strain is positive under tension, against a lattice that in an alloy is interpolated linearly between calculated ones.", "barriers_from_the_first_layer_into_the_second_eV": {"r²SCAN": {"electrons": 0.548, "holes": -0.336}, "HSE06": {"electrons": 0.703, "holes": -0.369}, "dielectric-dependent hybrid": {"electrons": 0.747, "holes": -0.26}, "that hybrid with spin–orbit coupling": {"electrons": 0.915, "holes": -0.274}}, "calculated_alignment": "staggered (type II)", "layers": [{"material": "PbHf₀.₅Sn₀.₅O₃", "is_an_ordered_model_of_an_alloy": true, "strains_along_the_cell_vectors_in_the_plane_percent": [0.0, 0.0], "principal_strains_in_the_plane_percent": [0.0, 0.0], "strain_along_the_growth_percent": -0.2, "mean_bonds_A": {"Hf–O": 2.081, "Sn–O": 2.066}, "mean_B_O_B_angles_degrees": {"in the plane": 161.0, "across the plane": 160.2}, "electronic_permittivity_r2scan": 5.61, "share_of_exact_exchange": 0.178, "orbitals_of_the_edges_r2scan": {"valence": {"O 2p": 0.744, "Pb 6s": 0.243}, "conduction": {"O 2s": 0.187, "O 2p": 0.081, "Hf 6s": 0.006, "Hf 5d": 0.064, "Sn 5s": 0.021, "Pb 6p": 0.637}}, "gap_eV": {"r²SCAN": 3.149, "HSE06": 3.768, "dielectric-dependent hybrid": 3.936, "that hybrid with spin–orbit coupling": 3.609}, "structure_before_relaxing_A": {"symbols": ["O", "O", "O", "O", "O", "O", "O", "O", "O", "O", "O", "O", "Hf", "Sn", "Sn", "Hf", "Pb", "Pb", "Pb", "Pb"], "cell": [[5.786, 0.0, 0.0], [0.0, 5.786, 0.0], [0.0, 0.0, 8.183]], "positions": [[1.30185, 1.59115, -0.204566], [4.19485, 1.30185, 0.204566], [1.59115, 4.48415, -0.204566], [4.48415, 4.19485, 0.204566], [0.289313, 0.0, 2.04575], [2.603687, 2.893, 2.04575], [1.30185, 1.59115, 4.296066], [4.19485, 1.30185, 3.886934], [1.59115, 4.48415, 4.296066], [4.48415, 4.19485, 3.886934], [-0.289313, 0.0, 6.13725], [3.182313, 2.893, 6.13725], [0.0, 0.0, 0.0], [2.893, 2.893, 0.0], [0.0, 0.0, 4.0915], [2.893, 2.893, 4.0915], [2.893, 0.0, 2.04575], [0.0, 2.893, 2.04575], [2.893, 0.0, 6.13725], [0.0, 2.893, 6.13725]]}, "structure_after_relaxing_A": {"symbols": ["O", "O", "O", "O", "O", "O", "O", "O", "O", "O", "O", "O", "Hf", "Sn", "Sn", "Hf", "Pb", "Pb", "Pb", "Pb"], "cell": [[5.786, 0.0, 0.0], [0.0, 5.786, 0.0], [-0.002708, 0.0, 8.166902]], "positions": [[1.305645, 1.594732, 7.889611], [4.185353, 1.305448, 0.269762], [1.597939, 4.480552, 7.897141], [4.477647, 4.191268, 0.277292], [0.354362, 0.027509, 2.049268], [2.537284, 2.920509, 2.034183], [1.290999, 1.587552, 4.353213], [4.199999, 1.298268, 3.806159], [1.583292, 4.487732, 4.360743], [4.492293, 4.198448, 3.81369], [5.42893, -0.027509, 6.117634], [3.246008, 2.865491, 6.132719], [-0.0, -0.0, -0.0], [2.893, 2.893, -0.0], [-0.001354, -0.0, 4.083451], [2.891646, 2.893, 4.083451], [2.933888, -0.056689, 2.037531], [-0.042242, 2.836311, 2.04592], [2.849404, 0.056689, 6.129371], [0.039534, 2.949689, 6.120983]]}}, {"material": "Sr₀.₅Pb₀.₅ZrO₃", "is_an_ordered_model_of_an_alloy": true, "strains_along_the_cell_vectors_in_the_plane_percent": [-0.74, -0.74], "principal_strains_in_the_plane_percent": [-0.74, -0.74], "strain_along_the_growth_percent": 0.59, "mean_bonds_A": {"Zr–O": 2.099}, "mean_B_O_B_angles_degrees": {"in the plane": 155.6, "across the plane": 157.9}, "electronic_permittivity_r2scan": 5.03, "share_of_exact_exchange": 0.199, "orbitals_of_the_edges_r2scan": {"valence": {"O 2p": 0.761, "Pb 6s": 0.231}, "conduction": {"O 2s": 0.006, "O 2p": 0.016, "Zr 4d": 0.925, "Pb 6p": 0.05}}, "gap_eV": {"r²SCAN": 3.362, "HSE06": 4.102, "dielectric-dependent hybrid": 4.422, "that hybrid with spin–orbit coupling": 4.25}, "structure_before_relaxing_A": {"symbols": ["O", "O", "O", "O", "O", "O", "O", "O", "O", "O", "O", "O", "Zr", "Zr", "Zr", "Zr", "Sr", "Pb", "Sr", "Pb"], "cell": [[5.786, 0.0, 0.0], [0.0, 5.786, 0.0], [0.0, 0.0, 8.279701]], "positions": [[1.30185, 1.59115, -0.207004], [4.19485, 1.30185, 0.207004], [1.59115, 4.48415, -0.207004], [4.48415, 4.19485, 0.207004], [0.289284, 0.0, 2.069925], [2.603716, 2.893, 2.069925], [1.30185, 1.59115, 4.346855], [4.19485, 1.30185, 3.932847], [1.59115, 4.48415, 4.346855], [4.48415, 4.19485, 3.932847], [-0.289284, 0.0, 6.209776], [3.182284, 2.893, 6.209776], [0.0, 0.0, 0.0], [2.893, 2.893, 0.0], [0.0, 0.0, 4.139851], [2.893, 2.893, 4.139851], [2.893, 0.0, 2.069925], [0.0, 2.893, 2.069925], [2.893, 0.0, 6.209776], [0.0, 2.893, 6.209776]]}, "structure_after_relaxing_A": {"symbols": ["O", "O", "O", "O", "O", "O", "O", "O", "O", "O", "O", "O", "Zr", "Zr", "Zr", "Zr", "Sr", "Pb", "Sr", "Pb"], "cell": [[5.786, 0.0, 0.0], [0.0, 5.786, 0.0], [0.0, 0.0, 8.291779]], "positions": [[1.24373, 1.651027, 7.946521], [4.089277, 1.199142, 0.253901], [1.696723, 4.586858, 8.037878], [4.54227, 4.134973, 0.345258], [0.396457, 0.087062, 2.072945], [2.493629, 2.949948, 2.072945], [1.24373, 1.651027, 4.491148], [4.089277, 1.199142, 3.891989], [1.696723, 4.586858, 4.39979], [4.54227, 4.134973, 3.800631], [5.389543, -0.087062, 6.218834], [3.292371, 2.836052, 6.218834], [0.0, -0.0, -0.0], [2.893, 2.893, -0.0], [0.0, -0.0, 4.145889], [2.893, 2.893, 4.145889], [2.921255, -0.15422, 2.072945], [-0.024898, 2.795059, 2.072945], [2.864745, 0.15422, 6.218834], [0.024898, 2.990941, 6.218834]]}}], "superlattice": {"thicknesses_A": {"PbHf₀.₅Sn₀.₅O₃": 22.5, "Sr₀.₅Pb₀.₅ZrO₃": 26.9}, "atoms_held": [1, 3, 6, 8, 11, 14, 17, 20, 23, 26, 29, 31, 34, 36, 39, 42, 45, 48, 51, 53, 56, 59, 63, 66, 70, 73, 76, 79, 82, 85, 89, 92, 95, 98, 102, 105, 108, 111, 115, 118], "structure_before_relaxing_A": {"symbols": ["O", "O", "O", "O", "O", "O", "O", "O", "O", "O", "O", "O", "O", "O", "O", "O", "O", "O", "O", "O", "O", "O", "O", "O", "O", "O", "O", "O", "O", "O", "O", "O", "O", "Hf", "Hf", "Hf", "Sn", "Sn", "Sn", "Sn", "Sn", "Hf", "Hf", "Hf", "Pb", "Pb", "Pb", "Pb", "Pb", "Pb", "Pb", "Pb", "Pb", "Pb", "Pb", "O", "O", "O", "O", "O", "O", "O", "O", "O", "O", "O", "O", "O", "O", "O", "O", "O", "O", "O", "O", "O", "O", "O", "O", "O", "O", "O", "O", "O", "O", "O", "O", "O", "O", "O", "O", "O", "O", "O", "Zr", "Zr", "Zr", "Zr", "Zr", "Zr", "Zr", "Zr", "Zr", "Zr", "Zr", "Zr", "Zr", "Sr", "Sr", "Sr", "Pb", "Pb", "Pb", "Sr", "Sr", "Sr", "Sr", "Pb", "Pb", "Pb"], "cell": [[5.786, 0.0, 0.0], [0.0, 5.786, 0.0], [-0.007447, 0.0, 49.407262]], "positions": [[1.300906, 1.594732, 49.129971], [1.305645, 1.594732, 7.889611], [1.302937, 1.594732, 16.056513], [4.182645, 1.305448, 8.436664], [4.179937, 1.305448, 16.603566], [1.5932, 4.480552, 49.137501], [1.597939, 4.480552, 7.897141], [1.595231, 4.480552, 16.064043], [4.474939, 4.191268, 8.444194], [4.472231, 4.191268, 16.611096], [0.354362, 0.027509, 2.049268], [0.351654, 0.027509, 10.21617], [0.348946, 0.027509, 18.383072], [2.537284, 2.920509, 2.034183], [2.534576, 2.920509, 10.201085], [2.531868, 2.920509, 18.367987], [1.290999, 1.587552, 4.353213], [1.288291, 1.587552, 12.520115], [1.285583, 1.587552, 20.687017], [4.199999, 1.298268, 3.806159], [4.197291, 1.298268, 11.973061], [4.194583, 1.298268, 20.139963], [1.583292, 4.487732, 4.360743], [1.580584, 4.487732, 12.527645], [1.577876, 4.487732, 20.694547], [4.492293, 4.198448, 3.81369], [4.489585, 4.198448, 11.980592], [4.486877, 4.198448, 20.147494], [5.42893, 5.758491, 6.117634], [5.426222, 5.758491, 14.284536], [3.246008, 2.865491, 6.132719], [3.2433, 2.865491, 14.299621], [3.240592, 2.865491, 22.466523], [0.0, -0.0, -0.0], [5.783292, -0.0, 8.166902], [5.780584, -0.0, 16.333804], [2.890292, 2.893, 8.166902], [2.887584, 2.893, 16.333804], [5.784646, -0.0, 4.083451], [5.781938, -0.0, 12.250353], [5.77923, -0.0, 20.417255], [2.891646, 2.893, 4.083451], [2.888938, 2.893, 12.250353], [2.88623, 2.893, 20.417255], [2.933888, 5.729311, 2.037531], [2.93118, 5.729311, 10.204433], [2.928472, 5.729311, 18.371335], [5.743758, 2.836311, 2.04592], [5.74105, 2.836311, 10.212822], [5.738342, 2.836311, 18.379724], [2.849404, 0.056689, 6.129371], [2.846696, 0.056689, 14.296273], [0.039534, 2.949689, 6.120983], [0.036826, 2.949689, 14.287885], [0.034118, 2.949689, 22.454787], [1.236283, 1.651027, 24.186667], [1.236283, 1.651027, 32.478446], [1.236283, 1.651027, 40.770225], [4.08183, 1.199142, 24.785826], [4.08183, 1.199142, 33.077605], [4.08183, 1.199142, 41.369384], [4.089277, 1.199142, 0.253901], [1.689276, 4.586858, 24.278024], [1.689276, 4.586858, 32.569803], [1.689276, 4.586858, 40.861582], [4.534823, 4.134973, 24.877183], [4.534823, 4.134973, 33.168962], [4.534823, 4.134973, 41.460741], [4.54227, 4.134973, 0.345258], [0.38901, 0.087062, 26.60487], [0.38901, 0.087062, 34.896649], [0.38901, 0.087062, 43.188428], [2.486182, 2.949948, 26.60487], [2.486182, 2.949948, 34.896649], [2.486182, 2.949948, 43.188428], [1.236283, 1.651027, 29.023073], [1.236283, 1.651027, 37.314852], [1.236283, 1.651027, 45.606631], [4.08183, 1.199142, 28.423914], [4.08183, 1.199142, 36.715693], [4.08183, 1.199142, 45.007472], [1.689276, 4.586858, 28.931715], [1.689276, 4.586858, 37.223494], [1.689276, 4.586858, 45.515273], [4.534823, 4.134973, 28.332556], [4.534823, 4.134973, 36.624335], [4.534823, 4.134973, 44.916114], [5.382096, 5.698938, 22.45898], [5.382096, 5.698938, 30.750759], [5.382096, 5.698938, 39.042538], [5.382096, 5.698938, 47.334317], [3.284924, 2.836052, 30.750759], [3.284924, 2.836052, 39.042538], [3.284924, 2.836052, 47.334317], [5.778553, -0.0, 24.531925], [5.778553, -0.0, 32.823704], [5.778553, -0.0, 41.115483], [2.885553, 2.893, 24.531925], [2.885553, 2.893, 32.823704], [2.885553, 2.893, 41.115483], [2.893, 2.893, 0.0], [5.778553, -0.0, 28.677814], [5.778553, -0.0, 36.969593], [5.778553, -0.0, 45.261372], [2.885553, 2.893, 28.677814], [2.885553, 2.893, 36.969593], [2.885553, 2.893, 45.261372], [2.913808, 5.63178, 26.60487], [2.913808, 5.63178, 34.896649], [2.913808, 5.63178, 43.188428], [5.753655, 2.795059, 26.60487], [5.753655, 2.795059, 34.896649], [5.753655, 2.795059, 43.188428], [2.857298, 0.15422, 22.45898], [2.857298, 0.15422, 30.750759], [2.857298, 0.15422, 39.042538], [2.857298, 0.15422, 47.334317], [0.017451, 2.990941, 30.750759], [0.017451, 2.990941, 39.042538], [0.017451, 2.990941, 47.334317]]}, "structure_after_relaxing_A": {"symbols": ["O", "O", "O", "O", "O", "O", "O", "O", "O", "O", "O", "O", "O", "O", "O", "O", "O", "O", "O", "O", "O", "O", "O", "O", "O", "O", "O", "O", "O", "O", "O", "O", "O", "Hf", "Hf", "Hf", "Sn", "Sn", "Sn", "Sn", "Sn", "Hf", "Hf", "Hf", "Pb", "Pb", "Pb", "Pb", "Pb", "Pb", "Pb", "Pb", "Pb", "Pb", "Pb", "O", "O", "O", "O", "O", "O", "O", "O", "O", "O", "O", "O", "O", "O", "O", "O", "O", "O", "O", "O", "O", "O", "O", "O", "O", "O", "O", "O", "O", "O", "O", "O", "O", "O", "O", "O", "O", "O", "O", "Zr", "Zr", "Zr", "Zr", "Zr", "Zr", "Zr", "Zr", "Zr", "Zr", "Zr", "Zr", "Zr", "Sr", "Sr", "Sr", "Pb", "Pb", "Pb", "Sr", "Sr", "Sr", "Sr", "Pb", "Pb", "Pb"], "cell": [[5.786, 0.0, 0.0], [0.0, 5.786, 0.0], [-0.007447, 0.0, 49.407262]], "positions": [[1.280206, 1.592434, 49.063076], [1.305645, 1.594732, 7.889611], [1.3439, 1.54903, 16.051341], [4.182645, 1.305448, 8.436664], [4.190539, 1.308544, 16.580004], [1.630921, 4.535154, 49.078731], [1.597939, 4.480552, 7.897141], [1.551059, 4.431752, 16.05927], [4.474939, 4.191268, 8.444194], [4.467492, 4.189365, 16.595778], [0.296138, -0.114908, 2.036895], [0.351654, 0.027509, 10.21617], [0.298281, -0.10023, 18.396304], [2.609528, 2.755879, 2.039925], [2.534576, 2.920509, 10.201085], [2.584174, 2.773093, 18.36866], [1.367605, 1.507491, 4.373788], [1.288291, 1.587552, 12.520115], [1.325667, 1.547217, 20.736352], [4.222691, 1.31386, 3.834217], [4.197291, 1.298268, 11.973061], [4.161986, 1.259133, 20.210903], [1.509303, 4.410277, 4.350708], [1.580584, 4.487732, 12.527645], [1.5719, 4.47725, 20.718761], [4.47348, 4.212278, 3.841722], [4.489585, 4.198448, 11.980592], [4.498494, 4.178417, 20.181452], [5.428857, 5.718711, 6.122107], [5.426222, 5.758491, 14.284536], [3.251481, 2.801703, 6.142166], [3.2433, 2.865491, 14.299621], [3.255097, 2.838908, 22.466939], [0.000173, 0.041631, -0.04404], [5.783292, 0.0, 8.166902], [5.785863, 0.020866, 16.329435], [2.890292, 2.893, 8.166902], [2.886901, 2.904599, 16.328316], [5.784566, 0.022311, 4.087923], [5.781938, 0.0, 12.250353], [5.782516, 0.018167, 20.442965], [2.88629, 2.928214, 4.100652], [2.888938, 2.893, 12.250353], [2.867118, 2.926314, 20.43006], [2.936029, 6.00391, 2.040369], [2.93118, 5.729311, 10.204433], [2.941795, 5.959717, 18.389906], [5.734695, 3.094624, 2.067051], [5.74105, 2.836311, 10.212822], [5.713483, 3.065399, 18.372686], [2.854025, 0.158367, 6.127422], [2.846696, 0.056689, 14.296273], [0.039683, 3.017416, 6.127995], [0.036826, 2.949689, 14.287885], [0.001397, 3.025807, 22.449273], [1.233682, 1.653322, 24.218104], [1.236283, 1.651027, 32.478446], [1.243881, 1.643537, 40.763864], [4.072746, 1.187424, 24.781395], [4.08183, 1.199142, 33.077605], [4.082846, 1.201008, 41.367232], [4.100126, 1.184204, 0.160223], [1.692858, 4.588733, 24.290822], [1.689276, 4.586858, 32.569803], [1.684367, 4.58211, 40.848194], [4.547059, 4.12243, 24.861952], [4.534823, 4.134973, 33.168962], [4.534228, 4.136011, 41.453675], [4.595752, 4.08748, 0.200455], [0.382449, 0.071201, 26.607392], [0.38901, 0.087062, 34.896649], [0.389268, 0.042388, 43.178766], [2.491378, 2.958715, 26.610759], [2.486182, 2.949948, 34.896649], [2.494478, 2.964813, 43.177621], [1.238261, 1.648381, 29.025002], [1.236283, 1.651027, 37.314852], [1.259629, 1.630434, 45.577624], [4.078937, 1.1976, 28.42815], [4.08183, 1.199142, 36.715693], [4.087133, 1.199315, 44.994695], [1.685259, 4.584507, 28.937332], [1.689276, 4.586858, 37.223494], [1.685076, 4.580359, 45.50899], [4.534094, 4.135488, 28.337287], [4.534823, 4.134973, 36.624335], [4.542582, 4.130701, 44.914994], [5.39759, 5.686606, 22.468597], [5.380499, 5.698325, 30.752594], [5.382096, 5.698938, 39.042538], [5.388955, 5.660373, 47.323357], [3.285417, 2.837473, 30.753061], [3.284924, 2.836052, 39.042538], [3.287617, 2.830915, 47.311294], [5.783199, 0.008296, 24.540742], [5.778553, 0.0, 32.823704], [5.778063, 0.008052, 41.109737], [2.880582, 2.88919, 24.539231], [2.885553, 2.893, 32.823704], [2.882136, 2.895135, 41.108611], [2.879459, 2.944532, -0.044435], [5.776395, 0.002869, 28.682206], [5.778553, 0.0, 36.969593], [5.782838, 0.021938, 45.240435], [2.886213, 2.893327, 28.682246], [2.885553, 2.893, 36.969593], [2.872823, 2.896917, 45.243917], [2.911257, 5.630758, 26.608211], [2.913808, 5.63178, 34.896649], [2.910964, 5.638536, 43.181278], [5.755583, 2.814013, 26.601255], [5.753655, 2.795059, 34.896649], [5.736212, 2.848603, 43.185557], [2.8573, 0.147271, 22.468886], [2.856459, 0.154209, 30.751937], [2.857298, 0.15422, 39.042538], [2.853422, 0.179512, 47.308154], [0.018736, 2.993307, 30.750657], [0.017451, 2.990941, 39.042538], [-0.019502, 3.077782, 47.336585]]}}, "run_times": ["r²SCAN relaxation of a strained layer in the DFT code, 4 runs (20 atoms): 42 to 92 s each on 16 vCPUs (AMD EPYC, Intel Xeon).", "r²SCAN bands and permittivity of a strained layer in the DFT code, 2 runs (20 atoms): 96 to 186 s each on 16 vCPUs (AMD EPYC, Intel Xeon).", "r²SCAN, HSE06, dielectric-dependent hybrid and spin–orbit levels of a strained layer in the DFT code, 2 runs (20 atoms): 239 to 249 s each on 16 vCPUs (Intel Xeon).", "r²SCAN relaxation of the superlattice (120 atoms): 590 s on 16 vCPUs (AMD EPYC)."]}